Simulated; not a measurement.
{"formula": "Sr3ScNb2O9", "space_group": "P-3m1", "property": "magnetic ground state among collinear orders", "method": {"name": "r²SCAN", "program": "dft", "known_error": "On oxides and halides that come out as metals without a U in our tests, it told rightly whether a magnet has a net moment or is an antiferromagnet in 25 of 44, and gave moments to 32 of 38 that have no magnetic order. Its competing phases and elements may have used any of our builds. Put on one zero, their energies agreed within 0.13 meV per atom in nine of ten, but about one magnetic run in fifty ended in another state."}, "structure": {"cell": {"a": 5.721, "c": 7.002}, "sites": [["Sr", "1a", 0, 0, 0], ["Sr", "2d", "1/3", "2/3", 0.3381], ["Sc", "1b", 0, 0, 0.5], ["Nb", "2d", "1/3", "2/3", 0.8308], ["O", "3e", 0.5, 0, 0], ["O", "6i", 0.1699, 0.8301, 0.6719]], "relaxed_in": "r²SCAN", "starting_structure": "a calculated one from the Alexandria database"}, "values": {"magnetic_order": "none", "kind_of_order_is_decided_in_this_method": true, "net_moment_μB_per_formula_unit": 0.0}, "ground_state": {"method": "r²SCAN", "program": "dft", "energy_above_hull_meV_per_atom": 21}, "notes_on_the_results": {"notes": ["No lower state came from starting with parallel or opposed spins.", "The ground state's Fermi level lies about 0.5 eV above a gap of about 3.1 eV, with 1 electron between them for every 15 atoms."]}}